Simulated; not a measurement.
{"formula": "BaNi2Sb2", "space_group": "C2/m", "property": "relaxed structure and formation energy", "method": {"name": "r²SCAN", "program": "dft", "known_error": "On compounds other than oxides and halides in our tests, it missed measured formation enthalpies by 0.06 eV per atom and volumes by 1.6% on average. Its competing phases and elements may have used one too. Put on one zero, their energies agreed within 0.13 meV per atom in nine of ten, but about one magnetic run in fifty ended in another state."}, "notes": ["A learned potential took the relaxation's first steps, and DFT finished it. No distortion of lower symmetry was looked for, except any that an order of spins or orbitals brings, so the crystal may be unstable against one.", "The values with spin–orbit coupling rest on a further run, with no atom moved. All the others leave it out.", "The hull is built from a list of measured and predicted phases of these elements, in the same method. Most of those were relaxed by a learned potential and then loosely by DFT, which in a few left the potential's cell as it was.", "In our tests the cohesive energies of 22 transition metals missed by 0.4 eV per atom on average, and a compound carries its elements' errors in proportion.", "The states at the Fermi level are averaged over about 0.1 eV.", "The formation energy is relative to bcc Ba, ferromagnetic fcc Ni and rhombohedral Sb."], "structure": {"cell": {"a": 12.157, "b": 4.405, "c": 4.595, "beta": 109.44}, "sites": [["Ba", "2a", 0, 0, 0], ["Ni", "4i", 0.2459, 0, 0.8254], ["Sb", "4i", 0.3429, 0, 0.3987]], "relaxed_in": "r²SCAN", "before_relaxation": {"source": "a calculated one, made by putting other elements into a structure from the Materials Project or the Crystallography Open Database and relaxing it with the learned potential PET-OMat", "space_group": "C2/m", "cell": {"a": 12.023, "b": 4.401, "c": 4.707, "beta": 109.62}, "sites": [["Ba", "2a", 0, 0, 0], ["Ni", "4i", 0.2489, 0, 0.8341], ["Sb", "4i", 0.3419, 0, 0.405]]}}, "values": {"formation_energy_eV_per_atom": -0.601, "energy_above_hull_meV_per_atom": 0, "cohesive_energy_eV_per_atom": 3.89, "band_gap_eV": 0.0, "states_at_fermi_level_per_eV_per_atom": 0.65, "unenhanced_sommerfeld_coefficient_mJ_per_K2_per_mol_of_atoms": 1.53, "density_g_per_cm3": 7.13, "volume_Å3_per_atom": 23.2, "magnetic_order": "none", "formation_energy_with_spin_orbit_eV_per_atom": -0.6, "band_gap_with_spin_orbit_eV": 0.0, "states_at_fermi_level_with_spin_orbit_per_eV_per_atom": 0.65, "dimensions_of_bonding": 3, "is_polar": false, "nearest_neighbours_Å": {"Ni–Sb": 2.5, "Ba–Ni": 3.34}, "neighbours": {"Ba": "6 Ni (2 at 3.34 and 4 at 3.66 Å) and 8 Sb (4 at 3.55 and 4 at 3.77 Å) [2 more Sb at 3.96 Å]", "Ni": "4 Sb (1 at 2.50, 2 at 2.52 and 1 at 2.60 Å), 2 Ni at 2.71 Å and 3 Ba (1 at 3.34 and 2 at 3.66 Å)", "Sb": "4 Ni (1 at 2.50, 2 at 2.52 and 1 at 2.60 Å), 3 Sb (2 at 3.50 and 1 at 3.62 Å) and 4 Ba (2 at 3.55 and 2 at 3.77 Å) [1 more Ba at 3.96 Å]"}, "lowest_mixture_of_other_formulas": [{"formula": "BaSb", "space_group": "P-62m", "share_of_atoms": 0.4, "formation_energy_eV_per_atom": -1.234, "structure_is_from": "OQMD"}, {"formula": "NiSb", "space_group": "P6_3/mmc", "share_of_atoms": 0.4, "formation_energy_eV_per_atom": -0.255, "structure_is_from": "the Materials Project"}, {"formula": "Ni", "share_of_atoms": 0.2}], "energy_above_that_mixture_meV_per_atom": -5}, "notes_on_the_results": {"notes": ["Only estimates put some other structures of this formula higher, so one may still be lower. They rest partly on a stored DFT result in the DFT code's r²SCAN+rVV10, shifted by a fit to the scale of the DFT code's r²SCAN, and partly on a structure that a learned potential relaxed, and DFT didn't. The nearest are in space groups I4/mmm and P4/nmm, and are estimated to lie about 15 and 40 meV per atom higher.", "The relaxed crystal is itself among the listed phases, one built by analogy with a form of BaNi₂As₂.", "No lower state came from starting with parallel or opposed spins."]}, "run_times": {"relaxation_and_ground_state": ["r²SCAN single point, 8 runs (5 atoms): from 13 s (288 k-points, light settings) to 39 s (288 k-points, spin-polarised, light settings) on 4 vCPUs (AMD EPYC), summing to 2.7 min.", "r²SCAN single point, 4 runs (10 atoms, 144 k-points, spin-polarised, light settings): 9 to 11 s each on 16 vCPUs (AMD EPYC), summing to 39 s.", "r²SCAN relaxation (5 atoms, 360 k-points, 7 steps): 15 s on 16 vCPUs (AMD EPYC).", "r²SCAN single point with band energies (5 atoms, 392 k-points, bands at 540 k-points): 14 s on 16 vCPUs (AMD EPYC).", "r²SCAN single point with density of states (5 atoms, 243 k-points, 1,944-point k-mesh for the density of states): 13 s on 16 vCPUs (AMD EPYC).", "r²SCAN+SOC single point with density of states (5 atoms, 243 k-points, 1,944-point k-mesh for the density of states): 47 s on 16 vCPUs (AMD EPYC).", "Together these used 45 vCPU-minutes."]}}